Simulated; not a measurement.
{"formula": "LiCaMgSiN3", "space_group": "C2/m", "property": "band gap", "method": {"name": "HSE06, without phonons or spin–orbit coupling, but for the values that name the coupling", "program": "dft"}, "notes": ["HSE06's band edges were sought on its k-mesh, at points where the ground state's bands lie at or near their edges, and where its own levels pointed to a narrower gap. So a place that symmetry doesn't fix is usually taken from those bands, and is only rough.", "Coordinates of k are in the reciprocal axes of the conventional cell."], "structure": {"cell": {"a": 5.55, "b": 9.82, "c": 5.984, "beta": 97.03}, "sites": [["Li", "4i", 0.1804, 0, 0.41], ["Ca", "4g", 0, 0.1804, 0], ["Mg", "4h", 0, 0.2648, 0.5], ["Si", "4i", 0.37, 0, 0.8216], ["N", "4i", 0.3081, 0, 0.1102], ["N", "8j", 0.2464, 0.3549, 0.3103]], "relaxed_in": "r²SCAN", "starting_structure": "a calculated one from the Materials Project"}, "values": {"band_gap_eV": 4.19, "gap_type": "indirect", "valence_top_at": "zone-boundary point k = (0, 1, 0.5)", "conduction_bottom_at": "Γ", "least_direct_gap_eV": 4.63, "least_direct_gap_at": "near k = (0.2, 1, 0.17)", "band_gap_with_spin_orbit_eV": 4.2}, "measured": ["Measured on LiCaMgSiN3 (C2/m): band gap 4.6 eV (powder, doped, UV/vis reflectance edge)."], "ground_state": {"method": "r²SCAN", "program": "dft", "energy_above_hull_meV_per_atom": 3, "band_gap_eV": 3.46, "magnetic_order": "none"}, "notes_on_the_results": {"notes": ["The gap with spin–orbit coupling is HSE06's, plus the 0.01 eV that the coupling adds to the gap in r²SCAN on this structure."], "on_the_method": {"known_error": "In our tests on crystals other than halides to which it gave 4 to 6 eV, HSE06 missed 14 measured band gaps by 0.4 eV on average, nearly always too narrow, and 28 edges of absorption by as much, either way."}}, "run_times": {"this_property": ["HSE06 single point with band energies (14 atoms, 36 k-points, bands at 5 k-points): 11 s on 16 vCPUs (AMD EPYC).", "r²SCAN+SOC single point with band energies (14 atoms, 60 k-points, with a search for the band edges over many further k-points): 9 s on 16 vCPUs (AMD EPYC).", "Together these used 5.3 vCPU-minutes.", "Of these, the runs added for a study of the band edges with spin–orbit coupling (methods run: r²SCAN+SOC) used 2.4 vCPU-minutes.", "A calculation may also rest on runs that weren't added for it."]}}